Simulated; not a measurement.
{"formula": "ZrO2", "space_group": "P2_1/c", "property": "point defect", "of": {"defect": "Sb on Zr's site"}, "method": {"name": "HSE06 supercell at one k-point, with the atoms relaxed from where r²SCAN left them after a search in PBEsol, and corrected for its size, with r²SCAN's changes of energy in a larger supercell of 144 atoms", "program": "VASP 6.6.1, with our DFT code for the band gap and the permittivities, and pydefect 0.10.1 for the correction", "known_error": "Twenty donors' levels were 0.13 eV from measured ones on average, but the eight deeper than 0.1 eV were 0.3 off and the worst 1.2; those tests had no larger supercell and no relaxation in the hybrid. This method failed a later check on impurities of many sorts, though it would have passed without the cases in Ge. It missed 11 of 52 measured levels, and we allowed at most a fifth. With each missed one put at a band edge, it was off by 17% of the gap on average, and a guess of mid-gap by 24%. That leaves out 54 more, which it hadn't settled or hadn't been run for. Of the 33 in hosts other than Ge it missed 2, and was off by 9%, against that guess's 24%."}, "notes": ["Charges from +1 to −1 were calculated, in a supercell of 72 atoms whose images lie 9.6 Å apart. There, at one mean-value k-point, away from Γ, VASP relaxed 22 defect structures with PBEsol, and then, with r²SCAN, the best at each charge that the defect held. A relaxation stops, often at its first step in the second functional, once it is predicted to gain under 4 meV more in the first or 8 meV in the second, and that gain is counted. One that runs out of steps may have up to 50 meV left. The size correction (after Kumagai and Oba) uses a static permittivity of 17 to 23 by axis.", "Only the nearest neighbours are listed, so longer bonds may be left out.", "The remaining notes are on the crystal's structure and ground state.", "The gap in r²SCAN is typically 20 to 30% too narrow, by our tests."], "caution": "Some of these results are doubtful; see the notes after them.", "structure": {"cell": {"a": 5.154, "b": 5.225, "c": 5.332, "beta": 99.41}, "sites": [["Zr", "4e", 0.2239, 0.0422, 0.2903], ["O", "4e", 0.0503, 0.7427, 0.5222], ["O", "4e", 0.4313, 0.1674, 0.6551]], "relaxed_in": "r²SCAN", "starting_structure": "a measured one from the Crystallography Open Database"}, "values": {"host_band_gap_eV": 5.26, "stable_charges": [1, -1], "transition_levels": [{"charges": "+1/-1", "above_valence_band_eV": 3.17, "below_conduction_band_eV": 2.08}]}, "ground_state": {"method": "r²SCAN", "program": "our DFT code", "energy_above_hull_meV_per_atom": 0, "magnetic_order": "none"}, "notes_on_the_results": {"notes": ["VASP then relaxed the perfect cell and three of the defect's structures in HSE06, on the same lattice. The perfect cell's atoms moved by up to 0.01 Å, which gained 0.03 eV, and the defect's structures were given the same moves beforehand. The valence-band top is the perfect cell's highest level, moved by r²SCAN's step from its k-point to the true top. The gap of 5.26 eV is HSE06's by our DFT code on r²SCAN's structure, plus the 0.05 eV by which relaxing widened it at the cell's k-point.", "With r²SCAN, VASP also relaxed the states that are stable or nearly so in a larger supercell, of 144 atoms whose images lie 12.5 Å apart, and corrected them likewise. That changed their energies by 0.00 eV at +1, −0.01 eV at 0 and −0.03 eV at −1. HSE06 wasn't run in that cell, and its energies at those charges are given the same changes.", "As the Fermi level rises through the gap, the defect's charge goes from +1 to −1. (+1/−1) lies 3.17 eV above the valence-band top and 2.08 eV below the conduction-band bottom. It takes more than one electron at once (negative U), and there the charge 0 lies 0.36 eV higher.", "Counting from the valence-band top, the study from r²SCAN's energies, in HSE06's gap of 5.21 eV on r²SCAN's structure, has (+1/−1) at 3.17 eV.", "At a charge of +1, it has 6 O at 1.96 to 2.11 Å, where Zr had 7 O at 2.05 to 2.27 Å (of which 1 O is now 2.68 Å away). At a charge of −1, it has 4 O at 2.03 to 2.45 Å, where Zr had 7 O at 2.05 to 2.27 Å (of which 3 O are now 2.49 to 2.61 Å away).", "The defect's own relaxation in HSE06 gained 0.10 eV at +1, 0.01 eV at 0 and 0.03 eV at −1.", "The following capture's numbers are only for information, and aren't settled, since one of its two states isn't counted as stable. At a charge of −1 the defect can capture a hole from the valence-band top, which frees 2.81 eV. The atoms then move, by 2.1 amu^½ Å in mass-weighted distance, and give 1.11 eV to phonons, so the emission peaks at 1.70 eV. Of that relaxation, 0.31 eV is the correction for the cell's size, mostly for the ions' polarisation beyond it. The motion and its forces are only those within the cell. By the forces that set off that motion, the phonons' mean energy is 64 meV, and so the Huang–Rhys factor is 17. That makes the band 0.63 eV wide at half its height in the cold, and 0.68 eV at 300 K. The two states' parabolas cross 0.65 eV up, which is the classical barrier to capture without light. Any error in HSE06's gap passes into these energies. This capture is at the level (0/−1), 2.81 eV above the valence-band top and 2.44 eV below the conduction-band bottom. That isn't among the levels above, since the state at a charge of 0 misses being stable by 0.36 eV where it comes nearest. In that state, with one unpaired electron and 36% of the atoms' spin on one Sb, it has 6 O at 2.01 to 2.26 Å, where Zr had 7 O at 2.05 to 2.27 Å (of which 1 O is now 2.50 Å away).", "HSE06 often makes so wide a gap too narrow, by a few tenths of an eV or, in the widest, by over 2 eV, so levels may lie further from one edge or both than is given, and one just inside the true gap may be missed.", "The functionals r²SCAN, HSE06 and DD-RSH-CAM agree that this defect can turn positive (a donor level) or negative (an acceptor level), and that it is stable at a charge of +1 and −1. A level counts here however deep it is, and needn't dope the crystal. The one level that can be compared is (+1/−1): r²SCAN, HSE06 and DD-RSH-CAM put it 61%, 60% and 62% of the way up their gaps, and differ by 2% of the gap. These results aren't independent: each hybrid starts from r²SCAN's structures and spins and tries no other charge, and r²SCAN takes HSE06's band edges.", "Across a series of dopants on Zr's site in this crystal, r²SCAN, HSE06 and DD-RSH-CAM mostly agree on the trend of the levels that all three give as values. Among 13 dopants, 30 pairs of those levels have the same charges and lie at least 5% of the gap apart in some functional, and all three put 29 of these pairs in the same order. That leaves out any level that one of them doesn't settle, on which they may agree less. On whether a dopant can turn positive, negative, both or neither anywhere in the gap, they agree for 10 of the 10 whose stable charges all three give."]}, "run_times": {"this_property": ["Our DFT code, r²SCAN single point (12 atoms, 72 k-points): 8 s on 4 vCPUs (AMD EPYC).", "Our DFT code, HSE06 single point with band energies (12 atoms, 40 k-points, bands at 5 k-points): 29 s on 16 vCPUs (AMD EPYC).", "Our DFT code, r²SCAN single point with band energies (12 atoms, 126 k-points, bands at 4 k-points): 7 s on 4 vCPUs (AMD EPYC).", "Our DFT code, r²SCAN DFPT Γ-point phonons, permittivity and Born charges with their ground state (12 atoms, 72 k-points, further k-points of its own for the field's response): 28 s on 16 vCPUs (Intel Xeon).", "pydefect, finite-size charge corrections, 26 runs: 2 to 3 s each on 4 vCPUs (AMD EPYC), summing to 72 s.", "Its runs, timed or not, include those on the perfect crystal, and the semilocal search for the defect's structures."]}}